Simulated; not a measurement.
{"step": "ZrCl2* → ZrCl* + Cl*", "face": "ZrSi₂(021)", "about": "Part of a network of reactions for the thermal atomic layer deposition of ZrSi2 on itself. The slab was cut from the crystal at rev-vdW-DF2's lattice (a = 3.698, b = 14.789, c = 3.674 Å), and is 8.9 Å thick, with its lowest 56% of atoms held and Si outermost. In rev-vdW-DF2 it had the lowest surface energy, by only 2.8%, of 36 endings of 9 low-index faces that aren't polar, each in its smallest cell, at chemical potentials midway between those of the film's equilibria with its two neighbouring solids. In rev-vdW-DF2's tests of this slab with Cl, CO and an adatom, a finer k-mesh than the energies' moved an energy of adsorption by up to 0.02 eV (1.3%), a wider cell (where the site was the same) by 0.03 eV (2.3%), and more held layers by 0.10 eV (7.1%), where the percentages are of those energies' mean size. By rev-vdW-DF2's static energies this ending would take up more Si even at the film's Si-poor limit, so a lone fragment here binds to a face that would probably be partly covered.", "method": "Plane-wave PAW DFT in our DFT code. rev-vdW-DF2 made the structures and vibrations, from starts that learned potentials proposed, and r²SCAN+rVV10, optB88-vdW and RPBE are single points on those structures. optB88-vdW is close kin to rev-vdW-DF2, so their agreement shows little, and RPBE has no dispersion, so it binds large fragments too weakly. A star marks what is adsorbed. Each fragment is alone in its cell on a clean face, where a film that grows is crowded and rough. Energies are electronic, with no zero-point energy unless they say so. The slab is Zr18Si36, with its lowest 30 atoms held, in a cell of 0.92 nm² by 25 Å, with a dipole correction. Its k-mesh is 2×2 shifted for structures and 3×3 for energies, which are extrapolated from a Gaussian smearing of 0.2 eV. Each energy had a search for lower electronic states. rev-vdW-DF2's also tested for a magnet, and the other methods have spin only where it found one. Wavenumbers are with the slab held still, so by the reduced mass the stretch of a bond to one of its atoms is too low, by up to about half where that atom is much the lighter. Reactants and products are each at their lowest found, and apart, from runs that aren't among those timed here. Atoms count as bonded within 1.22 times the sum of their covalent radii plus 0.1 Å, and hollows of different stacking aren't told apart.", "search": "The learned potential PET-MAD began 18 scans and 40 guesses with the bonds half made, and refined the lowest, which it also tried at 24 other places. Another learned potential climbed from 32 copies of the lowest tops. DFT tried 4 of the lowest paths, and a lower one may exist. Moves between sites and conformers are taken to be faster than the step. One calculator jumped between all these structures, which is the likely cause of any warning on its trajectory's energy.", "known_errors": ["Against 15 barriers of small molecules on Ru, Rh, Ir and NiAl, derived from measurements (three are those of functionals that match molecular beams, one of them RPBE), the mean absolute error was 0.41 eV (46% of the mean size) in rev-vdW-DF2, 0.50 (55%) in r²SCAN+rVV10, 0.35 (39%) in optB88-vdW and 0.16 (18%) in RPBE. On average rev-vdW-DF2 put the 7 from the gas 0.56 eV (77%) too low, the 5 splittings on the surface 0.29 eV (31%) too low and the 3 recombinations 0.28 eV (22%) too high. In rev-vdW-DF2, 29 differences between them of over 0.2 eV (0.87 on average) were 58% off, and 86% had the right sign. So rev-vdW-DF2 missed our pass mark (0.2 eV and 25%, with differences under 50% off and 85% right in sign). RPBE met it. Trends between faces are barely tested. No measured case had a halogen, a precursor or a large ligand, or was on Mo or a silicide.", "In all 26 whole reactions that were checked against tabulated enthalpies (of metal halides, carbonyls and RuO₄), all four methods put the way from the gaseous precursor to the film too far uphill, by a mean 1.6 to 1.9 eV a molecule (47% to 57% of the mean size). Their spread doesn't show this error, and how it's shared among the steps is unknown.", "A random 162 steps were searched again on PET-MAD alone, about three times as hard and from another seed. In rev-vdW-DF2 its top was over 0.1 eV lower (about 14% of a typical barrier) in 24, and that much higher in 11. Only 10 of the lower ones were converged saddles that lead to the products, and those were at most 0.5 eV lower.", "As a test of the program alone, VASP made r²SCAN+rVV10 single points on the same structures for 1099 steps of smaller fragments without spin. Its barriers differed from our DFT code's by a mean 0.004 eV (0.6% of their mean size), and by at most 0.03."], "outcome": "The top is a saddle that was converged on DFT's forces, with a negative curvature along its mode. DFT relaxations from its two sides gave the structures before and after it. Those could stop at 0.05 eV/Å, so either may be a shelf and no true minimum.", "top_above_the_reactants_eV": {"rev-vdW-DF2": 0.86, "r²SCAN+rVV10": 0.89, "optB88-vdW": 0.85, "RPBE": 0.6, "range": "0.29 eV, 36% of their mean size (0.04 eV without RPBE)"}, "reaction_energy_eV": {"rev-vdW-DF2": 0.06, "r²SCAN+rVV10": 0.02, "optB88-vdW": 0.09, "RPBE": 0.01, "range": "0.08 eV, of values near zero (0.07 eV without RPBE)", "signs": "too near zero to tell"}, "rates": {"about": "By transition-state theory, at kT/h over the highest in free energy of the top and the two sides, with no tunnelling, diffusion or count of equivalent paths. Where two fragments meet, a constant is per site, and is to be multiplied by both coverages. The adsorbate's atoms vibrate harmonically on a rigid slab, with imaginary modes and those under 50 cm⁻¹ raised to that, which understates the entropy of what is loosely bound.", "°C": [200, 300, 400], "forward": {"rev-vdW-DF2_zero_point_change_to_the_top_eV": -0.01, "rev-vdW-DF2_prefactor_over_the_top_at_300_°C_per_s": "5.3e+12", "log10_rate_constant_per_s": {"rev-vdW-DF2": [3.7, 5.3, 6.4], "r²SCAN+rVV10": [3.4, 5.0, 6.2], "optB88-vdW": [3.8, 5.4, 6.5], "RPBE": [6.4, 7.5, 8.3], "range": [3.0, 2.5, 2.1], "range_without_RPBE": [0.4, 0.4, 0.3]}}, "backward": {"rev-vdW-DF2_zero_point_change_to_the_top_eV": -0.01, "rev-vdW-DF2_prefactor_over_the_top_at_300_°C_per_s": "5.6e+12", "log10_rate_constant_per_s": {"rev-vdW-DF2": [4.3, 5.8, 6.8], "r²SCAN+rVV10": [3.6, 5.3, 6.4], "optB88-vdW": [4.7, 6.2, 7.2], "RPBE": [6.5, 7.6, 8.4], "range": [2.9, 2.3, 2.0], "range_without_RPBE": [1.1, 0.9, 0.8]}}}, "in_rev-vdW-DF2": {"apart": {"ZrCl2*": "Zr to 3 Si and 3 Zr; Cl to 1 Zr", "ZrCl*": "Zr to 4 Si and 2 Zr", "Cl*": "Cl to 1 Si and 1 Zr"}, "along_the_path": {"before": {"eV_against_the_top_on_the_structures_mesh": -0.85, "parting_Zr1–Cl3_Å": 2.36, "bonded": "Zr to 3 Si and 3 Zr; Cl to 1 Zr"}, "top": {"eV_against_the_top_on_the_structures_mesh": 0.0, "parting_Zr1–Cl3_Å": 3.57, "bonded": "Zr to 4 Si and 2 Zr; Cl to 1 Si"}, "after": {"eV_against_the_top_on_the_structures_mesh": -0.04, "parting_Zr1–Cl3_Å": 4.2, "bonded": "Zr to 4 Si and 3 Zr; Cl to 1 Si"}}, "at_the_top": {"bonds_to_the_slab_Å": {"Zr1–Si(s)": [2.64, 2.64, 2.91, 3.11], "Zr1–Zr(s)": [3.17, 3.17], "Cl3–Si(s)": [2.14]}, "own_bonds_Å": {"Zr1–Cl2": 2.35}, "bader_charge_e": 0.16, "bader_charges_e": {"Zr1": 1.48, "Cl2": -0.6, "Cl3": -0.72}, "work_function_eV": {"clean": 4.95, "with_it": 5.6}, "d_band_centre_of_the_bonded_atoms_when_clean_eV": 1.3, "largest_move_of_a_slab_atom_Å": 0.29, "wavenumbers_cm-1": "43i 39 56 58 109 137 167 292 378", "structure_Å": "Zr1 0.00 0.00 0.89; Cl2 0.43 -0.29 3.19; Cl3 -2.73 1.83 2.28; Si(s) 0.39 -0.26 -1.98; Zr(s) -2.30 -0.76 -1.15; Zr(s) -0.16 2.42 -1.15; Si(s) -0.01 -2.31 -0.39; Si(s) 2.14 0.88 -0.39; Si(s) -2.51 1.68 0.15"}}, "run_times": ["a search for a fragment's poses with the learned potential PET-MAD (57 atoms): 283 s on 16 vCPUs (Intel Xeon).", "a search for a step's saddles with the learned potential PET-MAD (57 atoms): 495 s on 16 vCPUs (Intel Xeon).", "rev-vdW-DF2 search for a saddle and its ends in our DFT code, with the learned potential PET-MAD choosing the steps, 2 runs (57 atoms): 449 to 858 s each on 16 vCPUs (AMD EPYC, Intel Xeon).", "rev-vdW-DF2 relaxation of a slab in our DFT code (54 atoms): 18 s on 16 vCPUs (AMD EPYC).", "rev-vdW-DF2 single point on a slab in our DFT code, with a search for lower electronic states, 3 runs (54 to 57 atoms): 11 to 607 s each on 16 vCPUs (AMD EPYC, Intel Xeon).", "r²SCAN+rVV10 single point on a slab in our DFT code, with a search for lower electronic states, 2 runs (54 to 57 atoms): 57 to 105 s each on 16 vCPUs (AMD EPYC, Intel Xeon).", "optB88-vdW single point on a slab in our DFT code, with a search for lower electronic states, 2 runs (54 to 57 atoms): 23 to 50 s each on 16 vCPUs (AMD EPYC, Intel Xeon).", "RPBE single point on a slab in our DFT code, with a search for lower electronic states, 2 runs (54 to 57 atoms): 16 to 34 s each on 16 vCPUs (AMD EPYC, Intel Xeon).", "searches for saddles and their ends with a learned potential, and not DFT (57 atoms): 9 s on one shared H100.", "rev-vdW-DF2 force constants of an adsorbate by finite differences in our DFT code (57 atoms): 350 s on 16 vCPUs (Intel Xeon)."]}